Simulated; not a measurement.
{"formula": "Mg2Pt2Zn3", "space_group": "C2/m", "property": "Bader charges", "method": {"name": "r²SCAN, with Bader's analysis of the density", "program": "our DFT code", "known_error": "In our tests on over 100 crystals, our DFT code's and VASP's mean charges of an element differed by 0.01 e in the median, and by about 0.3 e at most, in perchlorates, where our DFT code's match a calculation with all the electrons."}, "notes": ["Sites are numbered by element in the order of the structure's list, and are given only where an element's atoms differ by 0.05 e or more.", "A Bader charge is not an oxidation state: in a salt it's usually smaller, and in an alloy it also counts how the atoms share the space.", "Our own script averages the atoms' charges, and gives any maximum of the density on a bond between two like atoms of a non-metal or metalloid to those atoms.", "Electrons between the atoms, as in an electride, count as an atom's unless the density has a maximum there.", "The values leave out spin–orbit coupling."], "structure": {"cell": {"a": 9.035, "b": 3.777, "c": 6.209, "beta": 95.56}, "sites": [["Mg", "4i", 0.1363, 0, 0.4267], ["Pt", "4i", 0.4206, 0, 0.2658], ["Zn", "2a", 0, 0, 0], ["Zn", "4i", 0.2847, 0, 0.8672]], "relaxed_in": "r²SCAN", "starting_structure": "a calculated one from the Alexandria database"}, "values": {"mean_charges_e": {"Mg": 1.59, "Pt": -1.83, "Zn": 0.16}, "charges_of_unlike_sites_e": {"Zn1": 0.3, "Zn2": 0.1}, "mean_basin_volumes_Å3": {"Mg": 5.5, "Pt": 26.6, "Zn": 13.7}}, "ground_state": {"method": "r²SCAN", "program": "our DFT code", "energy_above_hull_meV_per_atom": 48, "magnetic_order": "none"}, "notes_on_the_results": {"notes": ["The remaining notes are on the crystal's structure and ground state.", "Another structure of this formula, one from Alexandria in space group C2/m too but with its atoms arranged differently, lies 11 meV per atom below the crystal."]}, "run_times": {"this_property": ["Our DFT code, r²SCAN single point with Bader charges (7 atoms, 864 k-points): 14 s on 16 vCPUs (AMD EPYC)."]}}